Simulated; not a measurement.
{"formula": "C4H16Cd2O15S", "space_group": "C2/c", "property": "relaxed structure and formation energy", "method": {"name": "r²SCAN+rVV10", "program": "dft", "known_error": "On molecular and organic crystals with hydrogen in our tests, none with a Hubbard U, it put 14 formation energies 0.1 eV per atom below their measured enthalpies, and made volumes 5% too small, on average. Its competing phases and elements may have used any of our builds. Put on one zero, their energies agreed within 0.13 meV per atom in nine of ten, but about one magnetic run in fifty ended in another state."}, "notes": ["The hull is built from a list of measured and predicted phases of these elements, in the same method. Most of those were relaxed by a learned potential and then loosely by DFT, which in a few left the potential's cell as it was.", "The formation energy leaves out zero-point energy, which matters with so much hydrogen.", "An organic compound can lie far above the hull and still keep, since its bonds change only over high barriers.", "The groups are judged by their atoms' distances, and leave out bonds to metals.", "A label such as H1 counts that element's sites, in the structure's order.", "Our list of phases has no other structure of this formula, so none was compared.", "The gap in r²SCAN+rVV10 is typically 20 to 30% too narrow, by our tests."], "caution": "Some of these results are doubtful; see the notes after them.", "values": {"formation_energy_eV_per_atom": -1.065, "energy_above_hull_meV_per_atom": 72, "cohesive_energy_eV_per_atom": 4.14, "band_gap_eV": 5.15, "gap_is_direct": false, "least_direct_gap_eV": 5.19, "density_g_per_cm3": 2.63, "volume_Å3_per_atom": 9.34, "magnetic_order": "none", "covalent_groups_of_non_metals_per_formula_unit": {"H2O": 5, "C2H3O3": 2, "SO4": 1}, "dimensions_of_bonding": 2, "is_polar": false, "nearest_neighbours_Å": {"H–O": 0.98, "H–C": 1.09, "C–O": 1.26, "O–S": 1.48, "Cd–O": 2.26}, "neighbours": {"Cd": "7 O at 2.26 to 2.56 Å", "H1": "1 O at 0.98 Å, facing 1 O at 1.92 Å (O–H···O 141°)", "H2 and H6": "1 C at 1.09 to 1.10 Å", "H3, H4, H5, H7 and H8": "1 O at 0.98 to 0.99 Å, facing 1 O at 1.66 to 1.71 Å (O–H···O 165 to 176°)", "C1": "2 H at 1.09 and 1.10 Å (107° apart), 1 O at 1.42 Å and 1 C at 1.51 Å (O–C–C 110°)", "C2": "2 O at 1.26 Å (122° apart) and 1 C at 1.51 Å", "O1": "2 H at 0.98 Å (101° apart)", "O2": "1 S at 1.48 Å", "O3": "1 S at 1.48 Å and 1 Cd at 2.29 Å (S–O–Cd 132°)", "O4 and O6": "2 H at 0.98 to 0.99 Å (105 to 106° apart) and 1 Cd at 2.26 to 2.32 Å", "O5": "1 H at 0.99 Å, 1 C at 1.42 Å and 1 Cd at 2.39 Å (C–O–Cd 116°)", "O7": "1 C at 1.26 Å and 1 Cd at 2.36 Å (C–O–Cd 97°)", "O8": "1 C at 1.26 Å and 2 Cd at 2.29 and 2.56 Å", "S": "4 O at 1.48 Å"}, "shortest_distances_of_other_pairs_Å": {"Cd–C": 2.81}, "lowest_mixture_of_other_formulas": [{"formula": "H2O", "space_group": "R-3", "share_of_atoms": 0.632, "formation_energy_eV_per_atom": -1.067, "structure_is_from": "the Materials Project"}, {"formula": "CO2", "space_group": "Pa-3", "share_of_atoms": 0.158, "formation_energy_eV_per_atom": -1.384, "structure_is_from": "the Materials Project"}, {"formula": "CdCO3", "space_group": "R-3c", "share_of_atoms": 0.132, "formation_energy_eV_per_atom": -1.547, "structure_is_from": "the Materials Project"}, {"formula": "CdS", "space_group": "P6_3mc", "share_of_atoms": 0.053, "formation_energy_eV_per_atom": -0.786, "structure_is_from": "the Materials Project"}, {"formula": "C", "share_of_atoms": 0.026}], "energy_above_that_mixture_meV_per_atom": 72}, "measured": ["Measured at 295 K: a = 13.575 Å, b = 8.578 Å, c = 13.773 Å and β = 107.53° (Rychlewska et al., Acta Crystallographica E, 2009; COD 2222013). The relaxed volume is 7.2% smaller. In the measured cell, the relaxed fractional coordinates put the farthest atom 0.46 Å from its measured place. One S atom's 4 nearest O in the measured crystal lie at a mean of 1.45 Å, and in the relaxed one the same atoms lie at a mean of 1.48 Å. Either the calculation or the measurement may be at fault, since published coordinates are often much less sure than the cell.", "Measured: volume 10.06 Å³/atom (295 K, diffraction)."], "structure": {"cell": {"a": 12.927, "b": 8.439, "c": 13.576, "beta": 106.58}, "sites": [["Cd", "8f", 0.2252, 0.1163, 0.1712], ["H", "8f", 0.053, 0.3471, 0.2373], ["H", "8f", 0.0406, 0.2033, 0.5069], ["H", "8f", 0.0656, 0.4416, 0.8354], ["H", "8f", 0.078, 0.2554, 0.8496], ["H", "8f", 0.1128, -0.009, 0.4512], ["H", "8f", 0.1573, 0.272, 0.4773], ["H", "8f", 0.1354, 0.3392, 0.0013], ["H", "8f", 0.1526, 0.4298, 0.1053], ["C", "8f", 0.1285, 0.1913, 0.5272], ["C", "8f", 0.1752, 0.2452, 0.6368], ["O", "4e", 0, 0.4206, 0.25], ["O", "8f", 0.023, 0.077, 0.8428], ["O", "8f", 0.0939, 0.1278, 0.2545], ["O", "8f", 0.1149, 0.3574, 0.8722], ["O", "8f", 0.1602, 0.0327, 0.5163], ["O", "8f", 0.143, 0.3233, 0.0748], ["O", "8f", 0.1583, 0.3858, 0.6592], ["O", "8f", 0.2305, 0.1504, 0.7031], ["S", "4e", 0, 0.0249, 0.25]], "relaxed_in": "r²SCAN+rVV10", "before_relaxation": {"source": "a measured one from the Crystallography Open Database", "space_group": "C2/c", "cell": {"a": 13.575, "b": 8.578, "c": 13.773, "beta": 107.53}, "sites": [["Cd", "8f", 0.2154, 0.115, 0.1744], ["H", "8f", 0.038, 0.3856, 0.2183], ["H", "8f", 0.0528, 0.2052, 0.5191], ["H", "8f", 0.0866, 0.4233, 0.8331], ["H", "8f", 0.103, 0.2714, 0.8427], ["H", "8f", 0.1128, 0.0004, 0.4624], ["H", "8f", 0.1474, 0.2454, 0.4822], ["H", "8f", 0.1546, 0.339, 0.0118], ["H", "8f", 0.1641, 0.4106, 0.1046], ["C", "8f", 0.1255, 0.1879, 0.5318], ["C", "8f", 0.1837, 0.2435, 0.637], ["O", "4e", 0, 0.4277, 0.25], ["O", "8f", 0.0513, 0.0737, 0.8354], ["O", "8f", 0.0719, 0.1285, 0.2221], ["O", "8f", 0.1311, 0.3577, 0.866], ["O", "8f", 0.1444, 0.0277, 0.5231], ["O", "8f", 0.1545, 0.3243, 0.0728], ["O", "8f", 0.1786, 0.3854, 0.6567], ["O", "8f", 0.2345, 0.1493, 0.7026], ["S", "4e", 0, 0.025, 0.25]]}}, "notes_on_the_results": {"notes": ["DFT reaches this structure both by itself and after a learned potential has taken the relaxation's first steps. No distortion of lower symmetry was looked for, except any that an order of spins or orbitals brings, so the crystal may be unstable against one.", "The crystal's relaxation moved far from the starting structure.", "Its volume ends 7% smaller than in the measured structure from which it began. The calculation leaves out thermal and zero-point expansion.", "Through its 7 O, Cd shares corners with 2 Cd and 1 S. Through its 4 O, S shares corners with 2 Cd. That count leaves out C.", "The strongest bonds, judged by their lengths, form layers and separate H₂O groups, and the shortest contact between those is H–O at 1.69 Å. Between atoms other than H it is O–O at 2.66 Å.", "The formation energy is relative to hcp Cd, H₂ molecules, graphite, O₂ molecules and orthorhombic S₈.", "No moments survive from a start with parallel spins.", "The band gap is indirect, from the zone-boundary point k = (1, 0, 0) to Γ. The least direct gap lies at Γ. Here k is in the reciprocal axes of the conventional cell."]}, "run_times": {"relaxation_and_ground_state": ["The learned potential PET-MAD, first guess at the structure, which DFT may not use (76 atoms): 31 s on 4 vCPUs (AMD EPYC).", "r²SCAN+rVV10 single point, 2 runs (76 atoms, 15 k-points, spin-polarised): 15 to 18 s each on 16 vCPUs (AMD EPYC).", "r²SCAN+rVV10 relaxation, 3 runs (76 atoms): from 29 s (64 k-points, 2 steps) to 48 s (15 k-points, 14 steps) on 16 vCPUs (AMD EPYC), summing to 1.9 min.", "r²SCAN+rVV10 single point with band energies, 2 runs (76 atoms, 18 k-points): 18 s (bands at 10 k-points) and 30 s (bands at 51 k-points) on 16 vCPUs (AMD EPYC).", "Together these used 53 vCPU-minutes."]}}